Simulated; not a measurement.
{"formula": "CuZn2IrO6", "space_group": "P2_1/c", "property": "altermagnetism and spin splitting", "method": {"name": "r²SCAN+U (U = 3 eV on Cu)", "program": "The DFT code and BoltzTraP2 26.3.1", "known_error": "Its classing of a given order agreed with a second analysis for all 137 antiferromagnets in our tests, and r²SCAN overstated the largest splitting by 40% in the one metal that we set against photoemission (Yang et al., arXiv:2405.12575)."}, "notes": ["These values belong to the calculated collinear order, which may well not be the real one, and another order would have others.", "In the calculated order, spins are opposed in all of the Cu–Ir pairs at 3.51 Å and in none at 4.27 Å. The real crystal's pattern can be another.", "The remaining notes are on the crystal's structure and ground state.", "The ground state's two gaps alone don't show whether spin–orbit coupling has inverted the bands.", "The magnetic orders were compared without spin–orbit coupling, which is strong on Ir, and can change which is lowest.", "r²SCAN+U can choose the wrong magnetic order, or give one to a crystal that really has none."], "caution": "The crystal's structure or ground state is in some doubt; see the notes after the results.", "structure": {"cell": {"a": 4.891, "b": 5.037, "c": 9.821, "beta": 119.7}, "sites": [["Cu", "2a", 0, 0, 0], ["Zn", "4e", 0.2603, 0.0405, 0.7389], ["Ir", "2d", 0.5, 0, 0.5], ["O", "4e", 0.1506, 0.1138, 0.3044], ["O", "4e", 0.2412, 0.6932, 0.0568], ["O", "4e", 0.409, 0.2037, 0.1063]], "relaxed_in": "r²SCAN+U (U = 3 eV on Cu)", "starting_structure": "a calculated one from the Alexandria database"}, "values": {"is_altermagnet": true, "largest_spin_moment_within_a_sphere_μB": 0.95, "wave_type": "d", "mean_splitting_in_the_top_1_eV_of_filled_states_eV": 0.054, "mean_splitting_in_the_bottom_1_eV_of_empty_states_eV": 0.055, "largest_splitting_in_those_filled_states_eV": 0.287, "largest_spin_polarisation_of_a_current_percent": 36, "is_clearly_below_other_sorts_of_order": false, "best_other_order_less_best_altermagnet_meV_per_magnetic_atom": null}, "ground_state": {"method": "r²SCAN+U", "program": "dft", "energy_above_hull_meV_per_atom": 61, "magnetic_order": "antiferromagnetic"}, "notes_on_the_results": {"notes": ["It is an altermagnet, of d-wave type. No translation or inversion takes one spin's atoms to the other's, but a twofold screw rotation does. So the two spins' bands are split, with a sign that changes across two surfaces through Γ. Of the orders that were searched, the best that isn't an altermagnet came out no higher than it. That compares the best order of each sort on the structure and k-points of the search's rougher runs, and so leaves out what each gains by relaxing. An order that alternates from cell to cell is no altermagnet. For each of the 7 distinct ways to double the cell, the one that is most like this order was also run, with no atom moved from this order's own relaxed structure. The lowest of those, which alternates across the (001) planes, lies 6 meV per Cu or Ir atom higher.", "The splittings leave out spin–orbit coupling, and are between each band and the same band of the other spin at its k-point. A mean splitting is over a mesh of 1,009 k-points that is skewed to keep off the planes where symmetry allows no splitting. The largest splitting found in the top 1 eV of the filled states is 0.29 eV, between −0.90 and −0.61 eV from the Fermi level, at a point near k = (0.37, 0.14, −0.82). Bands are paired in order of energy, which understates a splitting where they cross. By BoltzTraP2, at 300 K and with one relaxation time for both spins, a current is polarised by up to 36%, one way roughly along [3 3 1] and the other way roughly along [3 −3 1]. Here k is in the reciprocal axes of the conventional cell. Spin–orbit coupling can quench or turn the moments of Ir, so the real order is unsure.", "The remaining notes are on the crystal's structure and ground state.", "The crystal comes out as a metal with its U, which suits insulators: a U favours moments, and an order of charges or orbitals that would open a gap can be missed."]}, "run_times": {"this_property": ["r²SCAN+U single point with band energies (20 atoms, 392 k-points, bands at 504 k-points, spin-polarised): 81 s on 16 vCPUs (AMD EPYC).", "BoltzTraP2, band interpolation and Boltzmann transport for one spin (20 atoms, 5 bands, 271 irreducible k-points): 3 s on 16 vCPUs (AMD EPYC).", "r²SCAN+U single point, 8 runs (spin-polarised): from 19 s (20 atoms, 96 k-points) to 39 s (40 atoms, 48 k-points) on 16 vCPUs (AMD EPYC), summing to 4.2 min.", "Together these used 90 vCPU-minutes."]}}